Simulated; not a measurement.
{"formula": "Ba2OS", "space_group": "Pmn2_1", "property": "electric field gradients and quadrupole couplings", "method": {"name": "r²SCAN+rVV10", "program": "dft", "known_error": "In our tests on 74 crystals, 83 quadrupole couplings of various elements lay typically 10% from the measured ones, and within 25% four times in five, though small ones can be far off."}, "notes": ["The gradients are for atoms at rest. Vzz is the tensor's principal value of largest size. A coupling is the size of eQVzz/h, for the isotope's tabulated quadrupole moment Q (Stone, IAEA, INDC(NDS)-0833, 2021). A site's number counts its element's sites in the structure's order.", "The remaining notes are on the crystal's structure and ground state.", "The gap in r²SCAN+rVV10 is typically 20 to 30% too narrow, by our tests."], "caution": "Some of these results are doubtful; see the notes after them.", "values": {"sites": {"Ba1": {"Vzz_1e21_V_per_m2": 9.94, "asymmetry": 0.21, "isotope": "137Ba", "quadrupole_coupling_size_MHz": 56.7, "highest_NQR_line_MHz": 28.5}, "Ba2": {"Vzz_1e21_V_per_m2": -2.44, "asymmetry": 0.76, "isotope": "137Ba", "quadrupole_coupling_size_MHz": 13.9, "highest_NQR_line_MHz": 7.59}, "O": {"Vzz_1e21_V_per_m2": 0.75, "asymmetry": 0.02, "Vzz_axis": "towards a neighbouring Ba", "isotope": "17O", "quadrupole_coupling_size_MHz": 0.463, "highest_NQR_line_MHz": 0.139}, "S": {"Vzz_1e21_V_per_m2": 0.98, "asymmetry": 0.92, "isotope": "33S", "quadrupole_coupling_size_MHz": 1.65, "highest_NQR_line_MHz": 0.933}}}, "structure": {"cell": {"a": 4.083, "b": 8.37, "c": 6.304}, "sites": [["Ba", "2a", 0, 0.0867, 0], ["Ba", "2a", 0, 0.6505, 0.0547], ["O", "2a", 0, 0.1193, 0.5964], ["S", "2a", 0, 0.6364, 0.5616]], "relaxed_in": "r²SCAN+rVV10", "starting_structure": "a calculated one from the Open Quantum Materials Database"}, "ground_state": {"method": "r²SCAN+rVV10", "program": "dft", "energy_above_hull_meV_per_atom": 78, "magnetic_order": "none"}, "notes_on_the_results": {"notes": ["Among the atoms of O, Vzz lies along 2 different directions.", "By Löwdin's projections, O's p orbital along the axis of Vzz holds 1.65 electrons, and the two across it 1.67 each on average. These counts move charge from anions to cations, so they compare only between sites with like neighbours, and to about 0.03 electron. In our tests an imbalance of under 0.2 electron followed the gradient poorly.", "Where the asymmetry is near 1, Vzz's sign and axis say little."]}, "run_times": {"this_property": ["r²SCAN+rVV10 single point with electric field gradients (8 atoms, 200 k-points): 19 s on 4 vCPUs (AMD EPYC).", "r²SCAN+rVV10 single point (8 atoms, 200 k-points): 22 s on 4 vCPUs (AMD EPYC).", "Together these used 2.7 vCPU-minutes."]}}